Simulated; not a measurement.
{"formula": "V3O6(AsO4)", "space_group": "P-4m2", "property": "relaxed structure and formation energy", "method": {"name": "r²SCAN+rVV10", "program": "dft", "known_error": "On layered crystals in our tests, it missed measured formation enthalpies by 0.08 eV per atom and volumes by 1.9% on average. Its competing phases and elements may have used any of our builds. Put on one zero, their energies agreed within 0.13 meV per atom in nine of ten, but about one magnetic run in fifty ended in another state."}, "notes": ["A learned potential took the relaxation's first steps, and DFT finished it. No distortion of lower symmetry was looked for, except any that an order of spins or orbitals brings, so the crystal may be unstable against one.", "The hull is built from a list of measured and predicted phases of these elements, in the same method. Most of those were relaxed by a learned potential and then loosely by DFT, which in a few left the potential's cell as it was.", "In our tests the cohesive energies of 22 transition metals missed by 0.4 eV per atom on average, and a compound carries its elements' errors in proportion.", "A label such as V1 counts that element's sites, in the structure's order.", "The formation energy is relative to bcc V, grey As and O₂ molecules.", "Our list of phases has no other structure of this formula, so none was compared.", "The gap in r²SCAN+rVV10 is typically 20 to 30% too narrow, by our tests."], "structure": {"cell": {"a": 6.43, "c": 4.169}, "sites": [["V", "1a", 0, 0, 0], ["V", "2g", 0, 0.5, 0.1358], ["As", "1b", 0.5, 0.5, 0], ["O", "2g", 0, 0.5, 0.7573], ["O", "4j", 0.2169, 0, 0.7646], ["O", "4k", 0.2869, 0.5, 0.2358]], "relaxed_in": "r²SCAN+rVV10", "before_relaxation": {"source": "a calculated one, made by putting other elements into a structure from the Materials Project or the Crystallography Open Database and relaxing it with the learned potential PET-OMat", "space_group": "P-4m2", "cell": {"a": 6.528, "c": 4.668}, "sites": [["V", "1a", 0, 0, 0], ["V", "2g", 0, 0.5, 0.1204], ["As", "1b", 0.5, 0.5, 0], ["O", "2g", 0, 0.5, 0.7758], ["O", "4j", 0.2172, 0, 0.7836], ["O", "4k", 0.2873, 0.5, 0.2182]]}}, "values": {"formation_energy_eV_per_atom": -2.184, "energy_above_hull_meV_per_atom": 22, "cohesive_energy_eV_per_atom": 5.5, "band_gap_eV": 1.85, "gap_is_direct": true, "least_direct_gap_eV": 1.85, "density_g_per_cm3": 3.73, "volume_Å3_per_atom": 12.31, "magnetic_order": "none", "dimensions_of_bonding": 2, "is_polar": false, "nearest_neighbours_Å": {"V–O": 1.58, "As–O": 1.69}, "neighbours": {"V1": "4 O at 1.71 Å [VO₄ tetrahedron]", "V2": "5 O (1 at 1.58, 2 at 1.87 and 2 at 1.89 Å) [VO₅ square pyramid]", "As": "4 O at 1.69 Å [AsO₄ tetrahedron]", "O1": "1 V at 1.58 Å", "O2": "2 V at 1.71 and 1.87 Å (132° apart)", "O3": "1 As at 1.69 Å and 1 V at 1.89 Å (As–O–V 132°)"}, "shortest_distances_of_other_pairs_Å": {"V–V": 3.26}, "lowest_mixture_of_other_formulas": [{"formula": "V2O5", "space_group": "P4/n", "share_of_atoms": 0.5, "formation_energy_eV_per_atom": -2.507, "structure_is_from": "our own calculations"}, {"formula": "VO(AsO4)", "space_group": "Cc", "share_of_atoms": 0.5, "formation_energy_eV_per_atom": -1.905, "structure_is_by_analogy": true}], "energy_above_that_mixture_meV_per_atom": 22}, "notes_on_the_results": {"notes": ["Through its 4 O, V1 shares corners with 4 V (V–O–V 132°). Through its 5 O, V2 shares corners with 2 V (V–O–V 132°) and 2 As. Through its 4 O, As shares corners with 4 V.", "The strongest bonds, judged by their lengths, form layers, and the shortest contact between those is V–O at 2.59 Å.", "The V₂O₅ in the mixture lies 13 meV per atom below a measured form, which is in space group Pmmn (COD 2020756).", "No moments survive from a start with parallel spins.", "The band gap is direct, at Γ."]}, "run_times": {"relaxation_and_ground_state": ["r²SCAN+rVV10 single point, 2 runs (14 atoms): 15 s (48 k-points, spin-polarised) and 18 s (216 k-points) on 4 vCPUs (AMD EPYC).", "r²SCAN+rVV10 relaxation, 2 runs (14 atoms, 48 k-points): 11 s (2 steps) and 24 s (9 steps) on 4 vCPUs (AMD EPYC).", "r²SCAN+rVV10 single point with band energies (14 atoms, 48 k-points, bands at 60 k-points): 10 s on 16 vCPUs (AMD EPYC).", "r²SCAN+rVV10 single point with band energies (14 atoms, 48 k-points, bands at 3 k-points): 8 s on 4 vCPUs (AMD EPYC).", "Together these used 7.7 vCPU-minutes."]}}